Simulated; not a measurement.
{"formula": "TlLaGeSe4", "space_group": "Pbca", "property": "point defect", "of": {"defect": "interstitial H"}, "method": {"name": "HSE06 supercell at one k-point, with the atoms held where r²SCAN+rVV10 left them after a search in PBEsol, and corrected for its size", "program": "VASP 6.6.1, with our DFT code for the band gap and the permittivities, and pydefect 0.10.1 for the correction"}, "notes": ["Charges from +1 to −1 were calculated, in a supercell of 112 atoms whose images lie 13.6 Å apart. There, at one mean-value k-point, away from Γ, VASP relaxed eleven defect structures with PBEsol, and then, with r²SCAN+rVV10, the best at each charge that the defect held. A relaxation stops, often at its first step in the second functional, once it is predicted to gain under 4 meV more in the first or 8 meV in the second, and that gain is counted. One that runs out of steps may have up to 50 meV left. The size correction (after Kumagai and Oba) uses a static permittivity taken as 14.4 to 19.1 by axis. In our DFT code's perturbation theory with r²SCAN a polar vibration is too near zero in frequency to fix the permittivity, and that vibration is taken as real and very soft.", "Only its likeliest places were calculated, so a lower one may have been missed. Only the nearest neighbours are listed, so longer bonds may be left out.", "The remaining notes are on the crystal's structure and ground state.", "The gap in r²SCAN+rVV10 is typically 20 to 30% too narrow, by our tests.", "With spin–orbit coupling a gap in r²SCAN+rVV10 is usually too narrow, so it needn't be nearer the real one than the gap without."], "caution": "The crystal's structure or ground state is in some doubt; see the notes after the results.", "values": {"host_band_gap_eV": 1.99, "stable_charges": [1, -1], "transition_levels": [{"charges": "+1/-1", "above_valence_band_eV": 1.37, "below_conduction_band_eV": 0.62}]}, "structure": {"cell": {"a": 7.132, "b": 19.116, "c": 11.54}, "sites": [["Tl", "8c", 0.1695, 0.1969, 0.2476], ["La", "8c", 0.2277, 0.0664, 0.8935], ["Ge", "8c", 0.2158, 0.1134, 0.5564], ["Se", "8c", 0.0331, 0.685, 0.0015], ["Se", "8c", 0.0726, 0.5844, 0.4069], ["Se", "8c", 0.0932, 0.6605, 0.7031], ["Se", "8c", 0.1232, 0.0047, 0.6411]], "relaxed_in": "r²SCAN+rVV10", "starting_structure": "a measured one from the Crystallography Open Database"}, "ground_state": {"method": "r²SCAN+rVV10", "program": "our DFT code", "energy_above_hull_meV_per_atom": 0, "magnetic_order": "none"}, "notes_on_the_results": {"notes": ["VASP then ran HSE06 on four of the defect's structures and on the perfect cell, with the atoms held. Those are the states that were stable in r²SCAN or might become so, and the hybrid hasn't tested any other charge. The valence-band top is the perfect cell's highest level, moved by r²SCAN's step from its k-point to the true top, and the gap of 2.0 eV is HSE06's by our DFT code. These values leave out spin–orbit coupling, which narrows the ground state's gap by 0.13 eV.", "As the Fermi level rises through the gap, the defect's charge goes from +1 to −1. (+1/−1) lies 1.37 eV above the valence-band top and 0.62 eV below the conduction-band bottom. It takes more than one electron at once (negative U), and there the charge 0 lies 0.39 eV higher.", "Counting from the valence-band top, the study from r²SCAN+rVV10's energies, in the same gap, has (+1/−1) at 1.27 eV.", "At a charge of +1, it has 1 Se at 1.49 Å. At a charge of −1, it has 1 Se at 1.47 Å, and one Se atom has moved 0.9 Å towards it.", "The remaining notes are on the crystal's structure and ground state.", "The ground state's band edges weren't searched for again with spin–orbit coupling, so its gap with that may be too wide."], "on_the_method": {"known_error": "This sort of defect wasn't checked systematically, but donors' levels deeper than 0.1 eV were 0.3 eV from measured ones on average, and anion vacancies' 0.5 eV."}}, "run_times": {"this_property": ["Our DFT code, r²SCAN single point (56 atoms, 6 k-points): 1.7 min on 4 vCPUs (Intel Xeon).", "Our DFT code, r²SCAN single point (56 atoms, 30 k-points): 59 s on 16 vCPUs (Intel Xeon).", "Our DFT code, r²SCAN single point with band energies, 5 runs (56 atoms): from 33 s (6 k-points, bands at 23 k-points) to 1.8 min (6 k-points, bands at 42 k-points) on 16 vCPUs, summing to 4.8 min.", "Our DFT code, HSE06 single point with band energies (56 atoms, 4 k-points, bands at 3 k-points): 17 min on 32 vCPUs (Intel Xeon).", "Our DFT code, r²SCAN DFPT Γ-point phonons, permittivity and Born charges with their ground state (56 atoms, 12 k-points, further k-points of its own for the field's response): 16 min on 16 vCPUs (Intel Xeon).", "pydefect, finite-size charge corrections, 16 runs: 2 to 6 s each on 4 vCPUs, summing to 41 s.", "Its runs, timed or not, include those on the perfect crystal, and the semilocal search for the defect's structures."]}}